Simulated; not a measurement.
{"formula": "La6SbSe5", "space_group": "C2/m", "property": "plasma frequency and Fermi velocity", "method": {"name": "r²SCAN+rVV10", "program": "The DFT code and BoltzTraP2 26.3.1", "known_error": "In our tests on 28 metals, its plasma frequencies missed the measured ones by 13% in the median and were mostly too high, most of all in the magnets Fe and FeSn, at 1.7 and 2.6 times the measured."}, "notes": ["BoltzTraP2 interpolated the bands from 11144 irreducible k-points. The sums over the Fermi surface are at 300 K, without spin–orbit coupling. The plasma frequency is Drude's, unscreened. All electrons are taken to have one mean free path λ, which isn't calculated. Correlations that make electrons heavier are left out."], "structure": {"cell": {"a": 7.55, "b": 13.058, "c": 7.543, "beta": 109.47}, "sites": [["La", "4i", 0.2562, 0, 0.7451], ["La", "8j", 0.2438, 0.3296, 0.7428], ["Sb", "2a", 0, 0, 0], ["Se", "2d", 0, 0.5, 0.5], ["Se", "4g", 0, 0.3327, 0], ["Se", "4h", 0, 0.163, 0.5]], "relaxed_in": "r²SCAN+rVV10", "starting_structure": "a calculated one from the Alexandria database"}, "values": {"plasma_frequency_eV": 4.01, "rms_fermi_velocity_1e5_m_per_s": 5.74, "resistivity_times_mean_free_path_1e-16_ohm_m2": 18.3, "lowest_plasma_frequency_eV": 3.81, "highest_plasma_frequency_eV": 4.12, "resistivity_times_mean_free_path_along_best_axis_1e-16_ohm_m2": 17.6, "resistivity_times_mean_free_path_along_worst_axis_1e-16_ohm_m2": 19.5}, "ground_state": {"method": "r²SCAN+rVV10", "program": "dft", "energy_above_hull_meV_per_atom": 6, "magnetic_order": "none"}, "notes_on_the_results": {"notes": ["The plasma frequency is 4.12 eV at 4° from the normal to the bc plane, 4.08 along b and 3.81 at 4° from c, with a root mean square of 4.01. On their own k-mesh, these sums have 0.54 states per eV and atom at the Fermi level.", "The resistivity times λ is 17.6 × 10⁻¹⁶ Ω m² at 5° from the normal to the bc plane, 17.9 along b and 19.5 at 5° from c, with a harmonic mean of 18.3."]}, "run_times": {"this_property": ["r²SCAN+rVV10 single point with band energies, 20 runs (12 atoms, 135 k-points): from 12 s (bands at 68 k-points) to 1.7 min (bands at 1,393 k-points) on 16 vCPUs (AMD EPYC), summing to 22 min.", "BoltzTraP2, band interpolation and Boltzmann transport, 4 runs (12 atoms): from 6 s (6 bands, 68 irreducible k-points) to 13 s (7 bands, 1,241 irreducible k-points) on 4 vCPUs (AMD EPYC), summing to 33 s.", "BoltzTraP2, band interpolation and Boltzmann transport, 2 runs (12 atoms, 7 bands): 45 s (4,069 irreducible k-points) and 6.1 min (11,144 irreducible k-points) on 32 vCPUs (AMD EPYC).", "Together these used 9.6 vCPU-hours."]}}